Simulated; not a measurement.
{"step": "Mo(CO)5* → Mo(CO)4* + CO*", "face": "β-Mo₂N(001)", "about": "Part of a network of reactions for the thermal atomic layer deposition of Mo2N on itself. The slab was cut from the crystal at rev-vdW-DF2's lattice (a = 4.244, c = 7.987 Å), and is 10.3 Å thick, with its lowest 67% of atoms held and Mo and N outermost. In rev-vdW-DF2 it had the lowest surface energy of 12 endings with the film's own formula, of 8 low-index faces that aren't polar, each in its smallest cell. In rev-vdW-DF2's tests of this slab with Cl, CO and an adatom, a finer k-mesh than the energies' moved an energy of adsorption by up to 0.03 eV (1.3%), a wider cell (where the site was the same) by 0.01 eV (0.4%), and more held layers by 0.01 eV (0.6%), where the percentages are of those energies' mean size. In rev-vdW-DF2 3.5% of the bulk crystal's phonon modes are imaginary, down to 125i cm⁻¹, so it may distort, though this slab didn't. By that functional's static energies this ending would take up more N wherever the film is stable, so a lone fragment here binds to a face that would probably be partly covered. Vibrations are taken on a rigid slab, so by the reduced mass the stretch of a bond to one of its N, other than H's, can be a quarter or more too low. The film is taken to be this form of the crystal, though it may grow in another, or be amorphous.", "method": "Plane-wave PAW DFT in our DFT code. rev-vdW-DF2 made the structures and vibrations, from starts that learned potentials proposed, and r²SCAN+rVV10, optB88-vdW and RPBE are single points on those structures. optB88-vdW is close kin to rev-vdW-DF2, so their agreement shows little, and RPBE has no dispersion, so it binds large fragments too weakly. A star marks what is adsorbed. Each fragment is alone in its cell on a clean face, where a film that grows is crowded and rough. Energies are electronic, with no zero-point energy unless they say so. The slab is Mo108N54, with its lowest 108 atoms held, in a cell of 1.62 nm² by 27.5 Å, with a dipole correction. Its k-mesh is 2×2 shifted for structures and 2×2 shifted for energies, which are extrapolated from a Gaussian smearing of 0.2 eV. Each energy had a search for lower electronic states. rev-vdW-DF2's also tested for a magnet, and the other methods have spin only where it found one. Wavenumbers are with the slab held still, so by the reduced mass the stretch of a bond to one of its atoms is too low, by up to about half where that atom is much the lighter. Reactants and products are each at their lowest found, and apart, from runs that aren't among those timed here. Atoms count as bonded within 1.22 times the sum of their covalent radii plus 0.1 Å, and hollows of different stacking aren't told apart.", "search": "The learned potential PET-MAD began 36 scans and 80 guesses with the bonds half made, and refined the lowest, which it also tried at 24 other places. Another learned potential climbed from 32 copies of the lowest tops. DFT tried 4 of the lowest paths, and a lower one may exist. Moves between sites and conformers are taken to be faster than the step. One calculator jumped between all these structures, which is the likely cause of any warning on its trajectory's energy.", "known_errors": ["Against 15 barriers of small molecules on Ru, Rh, Ir and NiAl, derived from measurements (three are those of functionals that match molecular beams, one of them RPBE), the mean absolute error was 0.41 eV (46% of the mean size) in rev-vdW-DF2, 0.50 (55%) in r²SCAN+rVV10, 0.35 (39%) in optB88-vdW and 0.16 (18%) in RPBE. On average rev-vdW-DF2 put the 7 from the gas 0.56 eV (77%) too low, the 5 splittings on the surface 0.29 eV (31%) too low and the 3 recombinations 0.28 eV (22%) too high. In rev-vdW-DF2, 29 differences between them of over 0.2 eV (0.87 on average) were 58% off, and 86% had the right sign. So rev-vdW-DF2 missed our pass mark (0.2 eV and 25%, with differences under 50% off and 85% right in sign). RPBE met it. Trends between faces are barely tested. No measured case had a halogen, a precursor or a large ligand, or was on Mo or a silicide.", "In all 26 whole reactions that were checked against tabulated enthalpies (of metal halides, carbonyls and RuO₄), all four methods put the way from the gaseous precursor to the film too far uphill, by a mean 1.6 to 1.9 eV a molecule (47% to 57% of the mean size). Their spread doesn't show this error, and how it's shared among the steps is unknown.", "A random 162 steps were searched again on PET-MAD alone, about three times as hard and from another seed. In rev-vdW-DF2 its top was over 0.1 eV lower (about 14% of a typical barrier) in 24, and that much higher in 11. Only 10 of the lower ones were converged saddles that lead to the products, and those were at most 0.5 eV lower.", "As a test of the program alone, VASP made r²SCAN+rVV10 single points on the same structures for 1099 steps of smaller fragments without spin. Its barriers differed from our DFT code's by a mean 0.004 eV (0.6% of their mean size), and by at most 0.03."], "outcome": "On the lowest proposed path DFT couldn't converge this step's saddle, so the barrier is only an estimate, which may be too high or too low. The top is no stationary point: DFT relaxed it with its reacting coordinates held where PET-MAD's path was highest, and with springs on any other bond within the adsorbate that was about to part. ", "reaction_energy_eV": {"rev-vdW-DF2": -0.14, "r²SCAN+rVV10": -0.13, "optB88-vdW": 0.0, "RPBE": 0.35, "range": "0.49 eV, 316% of their mean size (0.14 eV without RPBE)", "signs": "differ, but only by RPBE's"}, "in_rev-vdW-DF2": {"apart": {"Mo(CO)5*": "Mo to 4 Mo and 1 N; C to 3 Mo (×2); O to 2 Mo (×2)", "Mo(CO)4*": "Mo to 3 Mo and 1 N; C to 1 Mo; O to 1 Mo (×2); C to 4 Mo; C to 2 Mo; O to 2 Mo", "CO*": "C to 4 Mo; O to 1 Mo"}, "at_the_top": {"bonds_to_the_slab_Å": {"Mo1–N(s)": [2.13], "Mo1–Mo(s)": [2.71, 2.92, 3.1, 3.4], "C6–Mo(s)": [2.1, 2.15, 2.37, 2.49], "O7–Mo(s)": [2.25, 2.48], "C8–Mo(s)": [2.42], "O9–Mo(s)": [2.33], "C10–Mo(s)": [2.05, 2.16, 2.68], "O11–Mo(s)": [2.18, 2.36]}, "own_bonds_Å": {"Mo1–C2": 2.0, "C2–O3": 1.17, "Mo1–C4": 2.03, "C4–O5": 1.15, "C6–O7": 1.3, "Mo1–C8": 1.94, "C8–O9": 1.23, "Mo1–C10": 2.44, "C10–O11": 1.34}, "bader_charge_e": -2.6, "bader_charges_e": {"Mo1": 1.23, "C2": 0.65, "O3": -1.13, "C4": 0.83, "O5": -1.09, "C6": -0.04, "O7": -1.09, "C8": 0.45, "O9": -1.17, "C10": -0.13, "O11": -1.1}, "work_function_eV": {"clean": 4.16, "with_it": 4.9}, "d_band_centre_of_the_bonded_atoms_when_clean_eV": -0.3, "largest_move_of_a_slab_atom_Å": 0.27, "wavenumbers_cm-1": "36 41 47 86 110 111 138 168 170 179 211 236 273 286 349 359 373 385 392 414 441 448 463 471 478 512 525 543 1077 1222 1538 1859 1988", "structure_Å": "Mo1 0.00 0.00 1.79; C2 -0.95 1.66 2.37; O3 -1.42 2.63 2.84; C4 0.21 -0.44 3.76; O5 0.36 -0.71 4.88; C6 -2.47 -2.20 0.74; O7 -3.13 -3.01 1.51; C8 1.67 0.98 1.76; O9 2.62 1.75 1.84; C10 1.13 -2.01 0.99; O11 2.05 -2.91 1.36; Mo(s) -0.53 -2.32 -0.18; Mo(s) -0.55 1.90 -0.35; N(s) -0.53 -0.15 -0.26; Mo(s) -2.73 -0.35 -0.21; Mo(s) 1.73 -0.35 -0.25; Mo(s) -4.73 -2.39 -0.28; Mo(s) -2.67 -4.37 -0.22; Mo(s) 3.61 1.88 -0.26; Mo(s) 1.62 -4.35 -0.21; Mo(s) 3.64 -2.40 -0.30"}}, "notes": ["Whatever has over nine atoms other than H is in a wider cell than the rest. Each energy is taken against its own cell's clean slab.", "In RPBE the top lies below the reactants or the products, so the barrier is only the rise to the higher of those."], "notes_on_the_results": {"doubts": ["Mo(CO)4* has a ligand that touches its Mo only by another atom than the usual C, which is 3.34 Å away."]}, "run_times": ["a search for a fragment's poses with the learned potential PET-MAD (173 atoms): 4,161 s on 16 vCPUs (AMD EPYC).", "a search for a step's saddles with the learned potential PET-MAD (173 atoms): 10,070 s on 16 vCPUs (Intel Xeon).", "rev-vdW-DF2 search for a saddle and its ends in our DFT code, with the learned potential PET-MAD choosing the steps, 2 runs (173 atoms): 1,481 to 6,621 s each on 16 vCPUs (AMD EPYC, Intel Xeon).", "rev-vdW-DF2 relaxation of a slab in our DFT code (162 atoms): 446 s on 16 vCPUs (Intel Xeon).", "rev-vdW-DF2 single point on a slab in our DFT code, with a search for lower electronic states, 3 runs (162 to 173 atoms): 73 to 2,005 s each on 16 vCPUs (AMD EPYC, Intel Xeon).", "r²SCAN+rVV10 single point on a slab in our DFT code, with a search for lower electronic states, 2 runs (162 to 173 atoms): 229 to 529 s each on 16 vCPUs (AMD EPYC, Intel Xeon).", "optB88-vdW single point on a slab in our DFT code, with a search for lower electronic states, 2 runs (162 to 173 atoms): 88 to 124 s each on 16 vCPUs (AMD EPYC, Intel Xeon).", "RPBE single point on a slab in our DFT code, with a search for lower electronic states, 2 runs (162 to 173 atoms): 68 to 106 s each on 16 vCPUs (AMD EPYC).", "searches for saddles and their ends with a learned potential, and not DFT (173 atoms): 33 s on one shared H100.", "rev-vdW-DF2 force constants of an adsorbate by finite differences in our DFT code, 2 runs (173 atoms): 1,573 to 1,815 s each on 16 vCPUs (AMD EPYC)."]}